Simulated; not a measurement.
{"formula": "GaP", "space_group": "F-43m", "property": "sound speeds, the Debye temperature, and rough estimates of the thermal conductivity", "method": {"name": "Christoffel's equation for sound, starting from the crystal as relaxed in AM05", "program": "VASP 6.6.1", "run_in": "AM05", "by_quantity": ["Debye temperature, longitudinal speed of sound, transverse speed of sound: AM05, from the elastic constants"], "in_general": "The elastic constants, from strained cells in the ground state's own method, give the speeds and the Debye temperature. Cahill's model gives the conductivity of a glass, and Slack's formula a rough one for the crystal, with no scattering calculated and the anharmonicity guessed from Poisson's ratio. In our test on 51 measured crystals, with r²SCAN's elastic constants, Slack's was typically off by a factor of 2.6, either way. The ground state's own program gives the stresses. Our own scripts fit the elastic constants to them, and apply the published formulas."}, "values": {"longitudinal_sound_speed_of_a_polycrystal_in_km/s": 6.11, "shear_sound_speed_of_a_polycrystal_in_km/s": 3.61, "Debye_mean_of_the_sound_speeds_in_km/s": 3.97, "highest_sound_speed_in_any_direction_in_km/s": 6.47, "lowest_sound_speed_in_any_direction_in_km/s": 3.03, "acoustic_impedance_of_a_polycrystal_in_MRayl": 25.3, "Debye_temperature_from_the_elastic_constants_in_K": 434, "least_lattice_thermal_conductivity_at_300_K_by_Cahill's_model_in_W/(m_K)": 0.88, "lattice_thermal_conductivity_at_300_K_by_Slack's_formula_in_W/(m_K)": 38.0}, "structure": {"cell": {"a": 5.448}, "sites": [["Ga", "4a", 0, 0, 0], ["P", "4c", 0.25, 0.25, 0.25]], "relaxed_in": "AM05", "starting_structure": "a measured one from the Crystallography Open Database"}, "notes_on_the_results": {"notes": ["Sound, from the elastic constants by VASP's AM05: in a polycrystal 6.11 km/s lengthwise and 3.61 in shear, from a bulk modulus of 82.5 GPa, a shear modulus of 53.9 GPa and a density of 4.14 g/cm³. Its acoustic impedance is 25.3 MRayl.", "The three waves' speeds in km/s are 5.67, 4.06 and 4.06 along a. Over all directions they range from 3.03 to 6.47.", "Debye temperature: 434 K, from a mean speed of 3.97 km/s, which is over the single crystal's directions and weights the slowest waves most.", "Cahill's model gives 0.88 W/(m K) at 300 K for the conductivity that its lattice would have as a glass, which is roughly the least that it could have.", "Slack's formula gives 38 W/(m K) at 300 K, for 2 atoms in the primitive cell and a Grüneisen parameter of 1.42, which is only guessed from Poisson's ratio, 0.23. No scattering of phonons was calculated."]}, "run_times": {"this_calculation": ["The learned potential PET-OMat, finite-difference Hessian to precondition DFT's relaxation, 2 runs (2 atoms): 10 to 11 s each on 4 vCPUs (AMD EPYC).", "VASP, AM05 relaxation in a fixed cell for the elastic constants, 2 runs (2 atoms, 432 k-points, 2 steps): 15 s each on 16 vCPUs (AMD EPYC).", "Together these used 9.4 vCPU-minutes."]}}